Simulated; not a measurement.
{"formula": "Fr4CdBi2", "space_group": "R-3m", "property": "spin–orbit splittings at the band edges", "method": {"name": "r²SCAN with spin–orbit coupling", "program": "dft", "known_error": "In our tests on 11 semiconductors with no atom heavier than tellurium, r²SCAN's split-off energies were typically 5% under the measured ones (in Carrier and Wei, arXiv:cond-mat/0403409), while its gaps are usually too narrow, and its spin splittings have had only one test against measurement (Sakano et al., arXiv:1205.3005)."}, "notes": ["The bands, and so the gap, were made self-consistent with spin–orbit coupling, with no atom moved.", "The crystal has an inversion, which with time reversal keeps every level twofold, so no band's spins are split.", "Coordinates of k are in the reciprocal axes of the conventional cell.", "The remaining notes are on the crystal's structure and ground state.", "Nearly all the compounds of Fr from which the hull is built are copies of like elements' compounds, so a missing competing phase is likelier than usual.", "The ground state's two gaps alone don't show whether spin–orbit coupling has inverted the bands.", "Without spin–orbit coupling, the gap in r²SCAN+rVV10 of a compound of Pb, Bi or Po can be far wider than the real one, as it is in PbTe and Bi₂Te₃.", "With spin–orbit coupling a gap in r²SCAN+rVV10 is usually too narrow, unless the bands are inverted, so it needn't be nearer the real one than the gap without."], "caution": "Some of these results are doubtful; see the notes after them.", "structure": {"cell": {"a": 6.665, "c": 31.821}, "sites": [["Fr", "6c", 0, 0, 0.2082], ["Fr", "6c", 0, 0, 0.3747], ["Cd", "3a", 0, 0, 0], ["Bi", "6c", 0, 0, 0.0858]], "relaxed_in": "r²SCAN+rVV10", "starting_structure": "a guess, made by putting other elements into another crystal's structure, with its cell estimated from like compounds, by learned potentials and a fit to DFT's volumes"}, "values": {"r²SCAN_gap_without_the_coupling_eV": 0.43, "r²SCAN_gap_with_the_coupling_eV": 0.27, "valence_top_at": "Γ", "conduction_bottom_at": "Γ", "valence_spin_splitting_meV": 0, "valence_spin_splitting_coefficient_α_eV_Å": 0, "conduction_spin_splitting_meV": 0, "conduction_spin_splitting_coefficient_α_eV_Å": 0}, "ground_state": {"method": "r²SCAN+rVV10", "program": "dft", "energy_above_hull_meV_per_atom": 0, "magnetic_order": "none"}, "notes_on_the_results": {"notes": ["In so narrow a gap the coupling may have inverted the bands, which this calculation doesn't check.", "Without the coupling, the valence edge at the zone-boundary point k = (0.5, 0, 0.5) has three levels within 570 meV. With it, the second pair of levels there lies 345 meV lower than the first, and the third 923 meV lower. The closest fit to one threefold level has a split-off energy of 646 meV. That doesn't count as a value, since levels so far apart may be unrelated, and fit by chance.", "Without the coupling, the conduction edge isn't a threefold level that lies clear of the other bands, so it gets no split-off energy."]}, "run_times": {"this_property": ["r²SCAN single point, 2 runs (7 atoms): 14 s (36 k-points) and 25 s (108 k-points) on 4 vCPUs (Intel Xeon).", "r²SCAN single point with band energies, 2 runs (7 atoms, 64 k-points): 19 s (bands at 8 k-points) and 45 s (bands at 36 k-points) on 4 vCPUs (Intel Xeon).", "r²SCAN+SOC single point with band energies (7 atoms, 32 k-points, with a search for the band edges over many further k-points): 2.8 min on 16 vCPUs (Intel Xeon).", "Together these used 51 vCPU-minutes."]}}